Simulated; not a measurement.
{"formula": "LaIrI", "space_group": "P-3m1", "property": "plasma frequency and Fermi velocity", "method": {"name": "r²SCAN+rVV10", "program": "The DFT code and BoltzTraP2 26.3.1", "known_error": "In our tests on 28 metals, its plasma frequencies missed the measured ones by 13% in the median and were mostly too high, most of all in the magnets Fe and FeSn, at 1.7 and 2.6 times the measured."}, "notes": ["BoltzTraP2 interpolated the bands from 303 irreducible k-points. The sums over the Fermi surface are at 300 K, without spin–orbit coupling. The plasma frequency is Drude's, unscreened. All electrons are taken to have one mean free path λ, which isn't calculated. Correlations that make electrons heavier are left out."], "caution": "Some of these results are doubtful; see the notes after them.", "values": {"plasma_frequency_eV": 1.13, "rms_fermi_velocity_1e5_m_per_s": 2.5, "resistivity_times_mean_free_path_1e-16_ohm_m2": 104, "lowest_plasma_frequency_eV": 0.67, "highest_plasma_frequency_eV": 1.3, "resistivity_times_mean_free_path_along_best_axis_1e-16_ohm_m2": 77.4, "resistivity_times_mean_free_path_along_worst_axis_1e-16_ohm_m2": 335}, "structure": {"cell": {"a": 4.368, "c": 11.534}, "sites": [["La", "2c", 0, 0, 0.1652], ["Ir", "2d", "1/3", "2/3", 0.0029], ["I", "2d", "1/3", "2/3", 0.6463]], "relaxed_in": "r²SCAN+rVV10", "starting_structure": "a calculated one from the Alexandria database"}, "ground_state": {"method": "r²SCAN+rVV10", "program": "dft", "energy_above_hull_meV_per_atom": 0, "magnetic_order": "none"}, "notes_on_the_results": {"notes": ["The plasma frequency is 1.30 eV in the ab plane and 0.67 along c, with a root mean square of 1.13. On their own k-mesh, these sums have 0.25 states per eV and atom at the Fermi level.", "The resistivity times λ is 77.4 × 10⁻¹⁶ Ω m² in the ab plane and 335 along c, with a harmonic mean of 104.", "In this method it has few carriers, whose number rests on a slight overlap of the bands, so these figures are only rough."]}, "run_times": {"this_property": ["r²SCAN+rVV10 single point with band energies (6 atoms, 243 k-points, bands at 54 k-points): 19 s on 4 vCPUs (Intel Xeon).", "r²SCAN+rVV10 single point with band energies, 4 runs (6 atoms, 243 k-points): from 10 s to 16 s (both of those: bands at 320 k-points) on 16 vCPUs (Intel Xeon), summing to 50 s.", "BoltzTraP2, band interpolation and Boltzmann transport, 3 runs (6 atoms, 3 bands): from 4 s (119 irreducible k-points) to 5 s (303 irreducible k-points) on 4 vCPUs (AMD EPYC), summing to 14 s.", "Together these used 16 vCPU-minutes."]}}